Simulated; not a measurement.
{"formula": "LiTlHg2S4", "space_group": "I-42m", "property": "band gap under pressure", "method": {"name": "r²SCAN+rVV10, from cells of slightly less and more volume with the shape and atoms relaxed, at 0 K", "program": "dft", "known_error": "In our tests of r²SCAN on nine mostly stiff crystals without moments, the gap's dE/d ln V was on average 1.0 eV from the measured one and its dE/dP 7 meV per GPa, though a soft crystal's error per GPa can be many times that."}, "notes": ["The slopes leave out spin–orbit coupling, which can change them.", "The remaining notes are on the crystal's structure and ground state.", "Without spin–orbit coupling, a narrow gap in r²SCAN+rVV10 of a compound of Sb, Te, Hg or Tl can be too wide as well as too narrow."], "values": {"gap_slope_with_pressure_meV_per_GPa": 23.2, "gap_slope_with_log_volume_eV": -1.11, "least_direct_gap_slope_with_log_volume_eV": -1.11, "hydrostatic_bulk_modulus_GPa": 47.8}, "structure": {"cell": {"a": 5.802, "c": 11.61}, "sites": [["Li", "2a", 0, 0, 0], ["Tl", "2b", 0, 0, 0.5], ["Hg", "4d", 0, 0.5, 0.25], ["S", "8i", 0.24, 0.24, 0.1198]], "relaxed_in": "r²SCAN+rVV10", "starting_structure": "a calculated one from the Alexandria database"}, "ground_state": {"method": "r²SCAN+rVV10", "program": "dft", "energy_above_hull_meV_per_atom": 20, "band_gap_eV": 0.73, "band_gap_with_spin_orbit_eV": 0.72, "magnetic_order": "none"}, "notes_on_the_results": {"notes": ["With 2% less and more volume (steps of 0.02 in ln V), and the shape and atoms relaxed, the pressure changes by +1.00 and −0.91 GPa, which is a bulk modulus of 47.8 GPa. Each 1% of volume changes a by 0.37% and c by 0.26%.", "The r²SCAN+rVV10 gap changes by +21 meV when squeezed and by −23 meV when stretched, so dE/d ln V is −1.11 eV and dE/dP is 23.2 meV per GPa.", "The gap stays direct, so the least direct gap has nearly the same slope."]}, "run_times": {"this_property": ["r²SCAN+rVV10 relaxation in a fixed cell, 5 runs (8 atoms, 200 k-points): from 7 s (2 steps) to 9 s (4 steps) on 16 vCPUs (Intel Xeon), summing to 41 s.", "r²SCAN+rVV10 single point with band energies, 3 runs (8 atoms, 147 k-points, bands at 37 k-points): 23 to 24 s each on 4 vCPUs (Intel Xeon), summing to 71 s.", "Together these used 16 vCPU-minutes."]}}